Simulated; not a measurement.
{"material": "amorphous Zr₆₇Ti₂₁Hf₁₂ oxide", "family": "optical oxide films and glasses", "design": {"base": "Zr", "second": "Ti", "second_percent": 21, "third": "Hf", "third_percent": 12, "fourth": null, "fourth_percent": 0}, "nominal_atomic_percent": {"Hf": 4.0, "O": 66.67, "Ti": 7.0, "Zr": 22.33}, "method": "The learned potential PET-MAD-S 1.6 cooled 6 melts of about 100 atoms (starting temperature 3400 to 3900 K) at 75 to 240 K/ps, with its pressure corrected to DFT's, to 45% of their starting temperature, and then to 300 K in a few ps. r²SCAN+rVV10 then relaxed each glass's atoms and volume at 0 K. Springs kept the hot anions from pairing. So fast a quench leaves more disorder than a real glass has, and the composition may really crystallise or unmix. VASP then calculated the cells in r²SCAN+rVV10 at one k-point, without spin. A cell counts as relaxed if no force is over 0.15 eV/Å. A learned potential proposes how the ions follow a strain or a field, and directions in which it slides are pinned. That can leave one cell's modulus a fifth too high. The moduli are Voigt's averages, an upper bound. Neighbours are counted within 1.32 times the cation's usual distance to its three nearest anions, and their means are over the cations. The mean bond length averages each kind of bond's median. The formation energy is from the elements' crystals and molecules, whose runs had their own cutoff and k-meshes, with no correction. The electrons' responses are plain r²SCAN's. The spectrum is of independent electrons on a finer mesh, with the empty bands raised by HSE06's shift. Tauc's line is fitted where α is 30,000 to 200,000 per cm, and no gap is given where it ends well below the cells' lowest transitions. The index is at 633 nm, from ε∞ in a finite field, with that spectrum's dispersion.", "check_against_measurements": {"summary": "Against measurements on dense films and bulk glasses of oxides and oxynitrides, this method's mean error, and its root-mean-square error in a change, were: density 1% low and 5% (45 cases); Young's modulus 18% low and 21% (29 cases); index 1% high and 3% (34 cases); dielectric constant κ 3% low and 37% (76 cases); Tauc gap 13% low and 23% (31 cases, and 1 with no value). Over amorphous materials of all sorts, they were 1% high and 2% for 50 bond lengths, and 1% high and 13% for 53 coordination numbers. No formation energy or thermal conductivity was compared.", "properties": {"density": {"bar": "met", "least_change_taken_as_resolved": "12%"}, "Young's modulus": {"bar": "missed, with an error in a change of 21% (23% among films), against a bar of 11% and 64% for predicting no change", "least_change_taken_as_resolved": "26%"}, "refractive index": {"bar": "missed, with an error in a change of 4.1% among films, against a bar of 3.5% and 19% for predicting no change", "least_change_taken_as_resolved": "7%"}, "dielectric constant κ": {"bar": "missed, with an error in a change of 37% (45% among films), against a bar of 15% and 90% for predicting no change", "least_change_taken_as_resolved": "57%"}, "Tauc gap": {"bar": "missed, with an error in a change of 23%, against a bar of 9% and 39% for predicting no change", "least_change_taken_as_resolved": "26%"}, "mean bond length": {"bar": "missed, with an error in a change of 2.7% among films, against a bar of 2% and 22% for predicting no change", "least_change_taken_as_resolved": "4%"}, "mean coordination number": {"bar": "missed, with an error in a change of 13% (15% among films), against a bar of 10% and 69% for predicting no change", "least_change_taken_as_resolved": "17%"}}}, "known_limit": "In the comparison with measurements, five of nine films with much La or Zr had a calculated κ of 1.6 to 1.8 times the measured one, though two of LaLuO₃ had a third too little. So a rise in κ that comes from adding either may not be real.", "density_g_per_cm3": {"mean": 5.664, "standard_error": 0.056, "cells": 6}, "youngs_modulus_gpa": {"mean": 138.938, "standard_error": 7.04, "cells": 6}, "refractive_index": {"mean": 2.21, "standard_error": 0.008, "cells": 4}, "static_dielectric_constant": {"mean": 23.623, "standard_error": 0.668, "cells": 4}, "tauc_gap_ev": {"mean": 4.546, "standard_error": 0.041, "cells": 4}, "mean_coordination": {"mean": 6.375, "standard_error": 0.071, "cells": 6}, "mean_bond_length_angstrom": {"mean": 2.095, "standard_error": 0.006, "cells": 6}, "formation_energy_ev_per_atom": {"mean": -3.593, "standard_error": 0.009, "cells": 6}, "reuss_lower_bound_on_youngs_modulus_gpa": 128.697, "neighbours": {"Hf": {"O": {"number": 6.417, "median_distance_angstrom": 2.104}}, "O": {"Hf": {"number": 0.385, "median_distance_angstrom": 2.104}, "Ti": {"number": 0.575, "median_distance_angstrom": 1.914}, "Zr": {"number": 2.228, "median_distance_angstrom": 2.14}}, "Ti": {"O": {"number": 5.476, "median_distance_angstrom": 1.914}}, "Zr": {"O": {"number": 6.649, "median_distance_angstrom": 2.14}}}, "spectrum": {"note": "Near and below the gap it includes the defect states that so fast a quench leaves.", "photon_energy_ev": [3.5, 4.0, 4.5, 5.0, 5.5, 6.0, 6.5, 7.0, 7.5], "epsilon_2": [0.0, 0.0, 0.032, 0.388, 1.585, 2.69, 3.873, 4.975, 5.694]}, "notes_on_the_results": {"remarks": ["1 of the 6 melts showed Bragg peaks at first, and ended amorphous only when cooled again, faster.", "HSE06's highest filled and lowest empty levels at Γ, which may be a defect's, lie 4.27, 4.41, 4.30, 4.29 eV apart in the cells. It puts the six levels on each side of the gap 1.22 eV further apart, on average, than r²SCAN does.", "Tauc's line is fitted to the cells' mean r²SCAN spectrum of independent electrons, raised by that much, where α is 30,000 to 200,000 cm⁻¹. α first reaches 10,000 cm⁻¹ at 4.70 eV and 100,000 cm⁻¹ at 5.30 eV.", "The cells' own indices are 2.205, 2.228, 2.218, 2.190, and those cells' mean density is 5.627 g/cm³."]}, "run_times": ["melt and quench on the learned potential PET-MAD-S 1.6 (with VASP's single points, to correct its pressure), 6 runs (99 to 102 atoms): 3,652 to 10,370 s each on 4 vCPUs (AMD EPYC, Intel Xeon).", "r²SCAN+rVV10 relaxation in VASP, 6 runs (99 to 102 atoms): 322 to 506 s each on 16 vCPUs (AMD EPYC, Intel Xeon).", "r²SCAN response to a field in VASP, 4 runs (99 to 102 atoms): 1,160 to 2,588 s each on 16 vCPUs (AMD EPYC, Intel Xeon).", "r²SCAN+rVV10 force constants in VASP, 4 runs (99 to 102 atoms): 667 to 1,468 s each on 16 vCPUs (AMD EPYC, Intel Xeon).", "r²SCAN+rVV10 elastic constants in VASP, 6 runs (99 to 102 atoms): 900 to 2,847 s each on 16 vCPUs (AMD EPYC).", "HSE06 levels in VASP, 4 runs (99 to 102 atoms): 188 to 231 s each on 16 vCPUs (AMD EPYC, Intel Xeon).", "r²SCAN optical spectrum in VASP, 4 runs (99 to 102 atoms): 529 to 945 s each on 16 vCPUs (AMD EPYC, Intel Xeon)."]}